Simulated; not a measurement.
{"formula": "MgCN2", "space_group": "R-3m", "property": "spin–orbit splittings at the band edges", "method": {"name": "r²SCAN with spin–orbit coupling", "program": "dft", "known_error": "In our tests on 11 semiconductors with no atom heavier than tellurium, r²SCAN's split-off energies were typically 5% under the measured ones (in Carrier and Wei, arXiv:cond-mat/0403409), while its gaps are usually too narrow, and its spin splittings have had only one test against measurement (Sakano et al., arXiv:1205.3005)."}, "notes": ["The bands, and so the gap, were made self-consistent with spin–orbit coupling, with no atom moved.", "The crystal has an inversion, which with time reversal keeps every level twofold, so no band's spins are split.", "Coordinates of k are in the reciprocal axes of the conventional cell.", "The remaining notes are on the crystal's structure and ground state.", "The gap in r²SCAN is typically 20 to 30% too narrow, by our tests."], "caution": "The crystal's structure or ground state is in some doubt; see the notes after the results.", "structure": {"cell": {"a": 3.264, "c": 14.125}, "sites": [["Mg", "3a", 0, 0, 0], ["C", "3b", 0, 0, 0.5], ["N", "6c", 0, 0, 0.4134]], "relaxed_in": "r²SCAN", "starting_structure": "a calculated one from the Materials Project"}, "values": {"r²SCAN_gap_without_the_coupling_eV": 4.29, "r²SCAN_gap_with_the_coupling_eV": 4.29, "valence_top_at": "zone-boundary point k = (0, 0, 1.5)", "conduction_bottom_at": "zone-boundary point k = (0.5, 0, 0.5)", "valence_spin_splitting_meV": 0, "valence_spin_splitting_coefficient_α_eV_Å": 0, "conduction_spin_splitting_meV": 0, "conduction_spin_splitting_coefficient_α_eV_Å": 0}, "ground_state": {"method": "r²SCAN", "program": "dft", "energy_above_hull_meV_per_atom": 0, "magnetic_order": "none"}, "notes_on_the_results": {"notes": ["Without the coupling, neither edge is a threefold level that lies clear of the other bands, so no split-off energy is given.", "The remaining notes are on the crystal's structure and ground state.", "Learned potentials relaxed some other structures of this formula and put them higher, and DFT didn't calculate them, so one may still be lower."]}, "run_times": {"this_property": ["r²SCAN+SOC single point with band energies (4 atoms, 196 k-points, with a search for the band edges): 10 s on 4 vCPUs (Intel Xeon)."]}}